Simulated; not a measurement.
{"material": "amorphous Zr₈₉Hf₁₁ oxide", "nominal_atomic_percent": {"Hf": 3.67, "O": 66.67, "Zr": 29.67}, "how_its_cells_were_made": "The learned potential PET-MAD-S 1.6 cooled 6 melts of about 100 atoms (starting temperature 3500 to 4000 K) at 76 to 88 K/ps, with its pressure corrected to DFT's, to 45% of their starting temperature, and then to 300 K in a few ps. VASP, in r²SCAN+rVV10 without spin, then relaxed each glass's atoms and volume at 0 K. Springs kept the hot anions from pairing. So fast a quench leaves more disorder than a real glass has, and the composition may really crystallise or unmix.", "cell": "Number 5 of 6. One cell's values scatter about the glass's.", "atoms_in_the_cell": {"Hf": 3, "O": 66, "Zr": 30}, "structure": {"method": "A learned potential's quench, last relaxed in r²SCAN+rVV10 by our DFT code.", "cubic_cell_side_angstrom": 10.79, "positions_angstrom": {"Hf": [[5.63, 8.08, 6.23], [2.42, 0.29, 3.12], [2.13, 8.4, 5.17]], "O": [[5.91, 1.92, 6.09], [1.12, 1.33, 8.86], [10.15, 8.72, 4.86], [9.58, 6.25, 10.15], [4.42, 7.15, 7.64], [8.37, 0.05, 5.99], [8.9, 6.44, 4.74], [6.85, 5.68, 10.44], [1.7, 6.57, 9.4], [9.71, 1.87, 4.37], [2.32, 2.09, 4.3], [6.71, 10.71, 8.94], [1.49, 4.6, 6.22], [7.37, 8.18, 7.31], [6.86, 8.19, 10.22], [9.02, 0.79, 9.04], [0.31, 3.96, 9.12], [6.4, 8.92, 4.37], [0.39, 0.09, 3.08], [4.19, 4.28, 5.33], [1.62, 7.41, 1.21], [4.45, 0.47, 3.72], [5.33, 9.95, 6.74], [5.49, 9.01, 1.56], [8.37, 10.14, 3.05], [8.77, 3.87, 1.74], [6.3, 6.18, 5.32], [8.22, 1.51, 1.18], [0.39, 4.1, 3.28], [9.92, 4.44, 5.42], [8.48, 3.04, 6.97], [3.89, 0.03, 9.27], [9.4, 8.45, 8.99], [5.02, 3.26, 3.12], [3.37, 1.4, 6.71], [4.02, 8.23, 10.35], [4.03, 5.05, 10.76], [5.95, 2.49, 8.84], [2.77, 9.26, 6.99], [10.05, 9.32, 0.77], [9.24, 6.11, 7.36], [3.77, 4.58, 8.21], [7.94, 7.47, 2.25], [6.02, 0.48, 0.75], [6.88, 1.48, 3.55], [3.07, 2.75, 10.23], [10.17, 5.97, 1.89], [1.27, 4.54, 0.68], [2.86, 9.02, 3.42], [6.54, 5.21, 2.42], [4.64, 6.89, 2.35], [8.75, 3.22, 9.83], [1.68, 7.07, 6.83], [0.31, 1.72, 6.51], [5.89, 3.17, 0.53], [2.76, 10.23, 1.18], [1.1, 6.76, 4.28], [1.39, 9.31, 9.46], [6.77, 5.31, 7.95], [10.58, 10.1, 7.13], [2.77, 1.82, 1.75], [7.62, 3.86, 4.38], [3.14, 4.86, 2.74], [3.85, 7.14, 5.13], [0.33, 1.34, 0.56], [1.62, 10.44, 5.18]], "Zr": [[1.35, 5.77, 2.44], [10.78, 6.19, 6.03], [1.7, 0.19, 7.33], [10.08, 2.4, 8.35], [9.29, 4.92, 3.38], [6.4, 6.97, 1.2], [7.93, 6.84, 8.98], [8.64, 9.9, 7.86], [8.32, 8.31, 3.97], [2.83, 8.08, 8.68], [3.3, 5.61, 6.54], [7.86, 5.05, 6.23], [5.07, 0.85, 7.71], [0.09, 8.01, 10.39], [5.03, 5.46, 3.76], [0.71, 3.08, 5.02], [7.87, 1.94, 5.34], [2.17, 0.96, 10.64], [3.36, 8.32, 1.55], [7.35, 1.62, 10.13], [6.21, 10.45, 2.89], [5.54, 4.41, 9.45], [9.81, 0.29, 1.6], [6.98, 3.06, 2.25], [5.49, 9.74, 10.35], [2.22, 4.58, 9.63], [9.99, 4.49, 0.18], [3.81, 3.48, 1.36], [10.33, 10.73, 5.06], [4.3, 2.22, 4.89]]}}, "density": {"method": "The volume that VASP's r²SCAN+rVV10 gave after the learned potential's quench.", "known_error": "It was 4% from the measured density (root mean square) in 45 oxide glasses and dense films.", "g_per_cm3": 5.72}, "thermal_conductivity": {"method": "Calculated by the harmonic theory of Allen and Feldman, in r²SCAN+rVV10 without spin, by our plane-wave PAW DFT code. That relaxed the cell's atoms again at its volume, to 0.003 eV/Å, and found its force constants by perturbation theory, at 500 eV and Γ. They were interpolated to 4×4×4 wavevectors, with the long-ranged forces of the Born charges. A mode's diffusivity sums its couplings to the others by the heat flux, and we gave that sum's delta function a Gaussian's standard deviation of 1.1 meV, which is four spacings of the lower half of the modes. The modes have Bose–Einstein statistics, and the structure is frozen at every temperature. Anharmonicity, the long free paths of sound waves, any electrons' heat and a film's interfaces are left out.", "known_error": "It usually reads low, and it failed its check on films. For about 55 bulk oxide glasses at room temperature, it gave a median 0.8 of the measured value, and 0.65 to 1.1 for eight in ten. About a quarter of those were measured as diffusivities, which we multiplied by our own heat capacities. For 19 oxide and nitride films the median was 0.8 too, but that range was 0.5 to 1.6, and it predicted the changes between one laboratory's films no better than assuming none. In–Zn and In–Ga–Zn oxides read 0.45 to 0.75, and no oxide of Hf or Zr could be checked. Other temperatures are nearly unchecked, and the cold values can be much lower still, as Si₃N₄'s was at 100 K.", "cautions": ["Some of these results are doubtful; see the notes after them."], "at_300_k_w_per_m_k": 1.01, "along_x_y_and_z_at_300_k_w_per_m_k": [0.984, 1.01, 1.04], "by_temperature_w_per_m_k": {"100 K": 0.487, "150 K": 0.694, "200 K": 0.841, "250 K": 0.942, "300 K": 1.01, "400 K": 1.1, "500 K": 1.14, "600 K": 1.17}, "notes_on_the_results": {"cautions": ["In this cell, some interpolated modes away from Γ are imaginary, and are left out."]}}, "dielectric_response": {"method": "Perturbation theory in r²SCAN+rVV10 by our DFT code, on a shifted 2×2×2 mesh, with the ions' part from the harmonic modes at Γ. One soft mode can dominate that part in a cell.", "known_error": "These weren't themselves checked against measurements. In 356 oxide cells both constants were a median 2% above those of a method in VASP, whose static constant erred by about 25% against measured oxides. That one was 1.6 to 1.8 times too high for five of nine films with much La or Zr, and only 0.4 to 0.6 of the four highest measured constants, those of Nb₂O₅, SrTa₂O₆, LaLuO₃ and a bismuth borate.", "electronic_dielectric_constant": 4.63, "static_dielectric_constant": 23.0, "mean_born_charges_e": {"Hf": 5.26, "O": -2.6, "Zr": 5.21}}, "run_times": ["r²SCAN+rVV10 relaxation, perturbation theory with a field and Allen–Feldman sums in our DFT code (99 atoms): 696 s on 16 vCPUs (AMD EPYC)."]}